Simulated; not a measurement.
{"formula": "TiFeIn5", "space_group": "P4/mmm", "property": "Bader charges", "method": {"name": "r²SCAN, with Bader's analysis of the density", "program": "our DFT code", "known_error": "In our tests on over 100 crystals, our DFT code's and VASP's mean charges of an element differed by 0.01 e in the median, and by about 0.3 e at most, in perchlorates, where our DFT code's match a calculation with all the electrons."}, "notes": ["Sites are numbered by element in the order of the structure's list, and are given only where an element's atoms differ by 0.05 e or more.", "A Bader charge is not an oxidation state: in a salt it's usually smaller, and in an alloy it also counts how the atoms share the space.", "Our own script averages the atoms' charges, and gives any maximum of the density on a bond between two like atoms of a non-metal or metalloid to those atoms.", "Electrons between the atoms, as in an electride, count as an atom's unless the density has a maximum there.", "The remaining notes are on the crystal's structure and ground state.", "r²SCAN puts the magnetic metals Cr, Fe and Co too low in energy beside many of their compounds, so one that has been made can seem unstable, most of all where that element is among its competing phases.", "r²SCAN can give a metal moments that are too large, or that the real one lacks, and can choose the wrong order."], "caution": "The crystal's structure or ground state is in some doubt; see the notes after the results.", "values": {"mean_charges_e": {"Ti": 1.08, "Fe": -0.09, "In": -0.2}, "charges_of_unlike_sites_e": {"In1": -0.39, "In2": -0.15}, "mean_basin_volumes_Å3": {"Ti": 13.9, "Fe": 14.8, "In": 23.3}}, "structure": {"cell": {"a": 4.463, "c": 7.301}, "sites": [["Ti", "1a", 0, 0, 0], ["Fe", "1b", 0, 0, 0.5], ["In", "1c", 0.5, 0.5, 0], ["In", "4i", 0, 0.5, 0.2927]], "relaxed_in": "r²SCAN", "starting_structure": "a guess, made by putting other elements into a known structure and scaling its cell"}, "ground_state": {"method": "r²SCAN", "program": "our DFT code", "energy_above_hull_meV_per_atom": 130, "magnetic_order": "antiferromagnetic"}, "notes_on_the_results": {"notes": ["The remaining notes are on the crystal's structure and ground state.", "In its magnetic order, a distortion shifts atoms by up to 0.02 Å, which is averaged out in the structure that is given."]}, "run_times": {"this_property": ["Our DFT code, r²SCAN single point with Bader charges (14 atoms, 392 k-points, spin-polarised): 52 s on 16 vCPUs (AMD EPYC)."]}}